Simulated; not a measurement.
{"formula": "PbInMoF6", "space_group": "P-31c", "property": "relaxed structure and formation energy", "method": {"name": "r²SCAN+U (U = 2.7 eV on Mo)", "program": "dft", "known_error": "On oxides and halides with a U in our tests, it missed measured formation enthalpies by 0.03 eV per atom and volumes by 1% on average. Its competing phases and elements may have used any of our builds. Put on one zero, their energies agreed within 0.13 meV per atom in nine of ten, but about one magnetic run in fifty ended in another state."}, "notes": ["The values with spin–orbit coupling rest on a further run, with no atom moved and the spins started along c. All the others leave it out. In our tests on four compounds of Pb, formation energies lay 0.12 eV per atom below measured enthalpies on average without the coupling, and 0.03 below with it.", "The hull is built from a list of measured and predicted phases of these elements, in the same method. Most of those were relaxed by a learned potential and then loosely by DFT, which in a few left the potential's cell as it was.", "The energies of the metals with a U, and of O₂, F₂ and Cl₂, each have a shift that is fitted to measured formation enthalpies.", "In our tests on fluorides of Cr and Co, the method favoured the metal's higher valence by about 0.2 eV per metal atom, which bears on the energy above the hull.", "The formation energy is relative to fcc Pb, tetragonal In, Mo's fitted energy and F₂'s fitted energy.", "Our list of phases has no other structure of this formula, so none was compared.", "The gap in r²SCAN+U may be too narrow, but a U on Mo or W can also open a gap in a crystal that is really a metal.", "r²SCAN+U can choose the wrong magnetic order, or give one to a crystal that really has none."], "caution": "Some of these results are doubtful; see the notes after them.", "structure": {"cell": {"a": 6.313, "c": 9.616}, "sites": [["Pb", "2c", "1/3", "2/3", 0.25], ["In", "2b", 0, 0, 0], ["Mo", "2d", "2/3", "1/3", 0.25], ["F", "12i", 0.0473, 0.3937, 0.637]], "relaxed_in": "r²SCAN+U (U = 2.7 eV on Mo)", "before_relaxation": {"source": "a calculated one from the Alexandria database", "space_group": "P-31c", "cell": {"a": 6.349, "c": 10.251}, "sites": [["Pb", "2c", "1/3", "2/3", 0.25], ["In", "2b", 0, 0, 0], ["Mo", "2d", "2/3", "1/3", 0.25], ["F", "12i", 0.0446, 0.3909, 0.6408]]}}, "values": {"formation_energy_eV_per_atom": -2.44, "energy_above_hull_meV_per_atom": 103, "band_gap_eV": 2.92, "gap_is_direct": false, "least_direct_gap_eV": 2.97, "density_g_per_cm3": 5.32, "volume_Å3_per_atom": 18.44, "magnetic_order": "ferromagnetic", "kind_of_order_is_decided_in_this_method": false, "net_moment_μB_per_formula_unit": 3.0, "formation_energy_with_spin_orbit_eV_per_atom": -2.396, "band_gap_with_spin_orbit_eV": 2.49, "dimensions_of_bonding": 3, "is_polar": false, "nearest_neighbours_Å": {"Mo–F": 2.07, "Pb–F": 2.49, "In–F": 2.69}, "neighbours": {"Pb": "6 F at 2.49 Å", "In": "6 F at 2.69 Å [InF₆ octahedron, angles 82 to 98°]", "Mo": "6 F at 2.07 Å [MoF₆ octahedron, angles 82 to 95°]", "F": "1 Mo at 2.07 Å, 1 Pb at 2.49 Å and 1 In at 2.69 Å"}, "shortest_distances_of_other_pairs_Å": {"Pb–Mo": 3.65}, "lowest_mixture_of_other_formulas": [{"formula": "PbInF5", "space_group": "C2/c", "share_of_atoms": 0.778, "formation_energy_eV_per_atom": -2.737, "structure_is_from": "Alexandria"}, {"formula": "MoF3", "space_group": "R-3c", "share_of_atoms": 0.148, "formation_energy_eV_per_atom": -2.795, "structure_is_from": "the Materials Project"}, {"formula": "Mo", "share_of_atoms": 0.074}], "energy_above_that_mixture_meV_per_atom": 103}, "notes_on_the_results": {"notes": ["DFT reaches this structure both by itself and after a learned potential has taken the relaxation's first steps. No distortion of lower symmetry was looked for, except any that an order of spins or orbitals brings, so the crystal may be unstable against one.", "The lowest orders that were compared lie within 1 meV per magnetic atom of each other, so in this method the crystal would order only below about 10 K, if at all, unless other pairs of spins couple more strongly.", "Through its 6 F, Pb shares edges with 3 Mo, and corners with 6 In. Through its 6 F, In shares corners with 6 Pb and 6 Mo. Through its 6 F, Mo shares edges with 3 Pb, and corners with 6 In.", "The lowest calculated mixture of competing phases rests on the fitted energy of Mo, with which that metal's compounds are usually off by 0.1 eV for each of its atoms, and seldom by over 0.3. Alloys and other metal-rich compounds of Mo are left out in r²SCAN+U, and one of them might lower the mixture.", "The magnetic order is undecided, since the lowest states are too close to rank with confidence.", "The gap depends on the order: in r²SCAN+U and on the same k-points, another state, with opposed spins and no net moment, has a gap that is 0.18 eV wider.", "Occupations of the d shells' natural orbitals, out of 1 for each spin, with U = 2.7 eV on Mo: Mo, majority 0.99 × 2, 0.98, 0.23 × 2 and minority 0.20 × 2, 0.09 × 2, 0.08.", "The band gap is indirect, from M to a point near k = (0.32, 0.31, 0.46). Both edges of the gap belong to the majority spin. The least direct gap within one spin lies at a point near k = (0.64, −0.31, 0.47). Here k is in the reciprocal axes of the conventional cell."]}, "run_times": {"relaxation_and_ground_state": ["The learned potential PET-MAD, first guess at the structure, which DFT may not use (18 atoms): 12 s on 4 vCPUs (AMD EPYC).", "r²SCAN+U single point, 6 runs (18 atoms, spin-polarised): from 22 s (48 k-points, light settings) to 54 s (4×4×4 k-mesh) on 4 vCPUs (Intel Xeon), summing to 3.8 min.", "r²SCAN+U single point, 4 runs (36 atoms, spin-polarised, light settings): from 10 s (24 k-points) to 31 s (32 k-points) on 16 vCPUs, summing to 86 s.", "r²SCAN+U search for the lowest filling of the orbitals (18 atoms, 12 k-points, spin-polarised, light settings): 40 s on 4 vCPUs (Intel Xeon).", "r²SCAN+U relaxation, 5 runs (18 atoms, spin-polarised): from 9 s (75 k-points, 2 steps) to 64 s (81 k-points, 14 steps) on 16 vCPUs, summing to 2.2 min.", "r²SCAN+U single point (18 atoms, 48 k-points, light settings): 26 s on 4 vCPUs (Intel Xeon).", "r²SCAN+U single point with band energies, 4 runs (18 atoms, spin-polarised): from 10 s (32 k-points, bands at 17 k-points) to 42 s (144 k-points, bands at 53 k-points) on 16 vCPUs (Intel Xeon), summing to 97 s.", "r²SCAN+U+SOC single point with band energies, 2 runs (18 atoms, 32 k-points): 24 s (bands at 17 k-points) and 28 s (with a search for the band edges over many further k-points) on 16 vCPUs (Intel Xeon).", "Together these used 2.0 vCPU-hours."]}}